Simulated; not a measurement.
{"formula": "Gd6NiTe2", "space_group": "P-62m", "property": "magnetic moments under pressure", "method": {"name": "r²SCAN+rVV10, from cells of slightly less and more volume with the shape and atoms relaxed, at 0 K", "program": "dft", "known_error": "In our tests of r²SCAN on three strongly magnetic metals, the net moment's fall with pressure was within 12% of the measured one in two of them, but three times too small in YFe₂, and in 29 crystals whose d ln m/d ln V was 1 or more, another meta-GGA found no magnetic order in half, and typically differed by a factor of two in the rest."}, "notes": ["The values leave out spin–orbit coupling."], "caution": "The crystal's structure or ground state is in some doubt; see the notes after the results.", "structure": {"cell": {"a": 8.378, "c": 3.992}, "sites": [["Gd", "3f", 0.4085, 0, 0], ["Gd", "3g", 0.7637, 0, 0.5], ["Ni", "1a", 0, 0, 0], ["Te", "2d", "1/3", "2/3", 0.5]], "relaxed_in": "r²SCAN+rVV10", "starting_structure": "a calculated one from the Open Quantum Materials Database"}, "values": {"log_moment_slope_with_log_volume": 0.12, "hydrostatic_bulk_modulus_GPa": 60.3}, "ground_state": {"method": "r²SCAN+rVV10", "program": "dft", "energy_above_hull_meV_per_atom": 0, "magnetic_order": "ferromagnetic"}, "notes_on_the_results": {"notes": ["With 2% less and more volume (steps of 0.02 in ln V), and the shape and atoms relaxed, in the same magnetic order, the pressure changes by +1.26 and −1.15 GPa, which is a bulk modulus of 60.3 GPa. Each 1% of volume changes a by 0.29% and c by 0.42%.", "The integral of the spin density's size, which is 5.33 μB per atom, changes by −0.23% when squeezed and by +0.27% when stretched, so d ln m/d ln V is 0.12. The net moment changes by −0.107 and +0.136 μB per formula unit.", "The remaining notes are on the crystal's structure and ground state.", "r²SCAN+rVV10 can choose the wrong magnetic order in a metal."]}, "run_times": {"this_property": ["r²SCAN+rVV10 relaxation in a fixed cell, 7 runs (9 atoms, 468 k-points, spin-polarised): from 52 s (2 steps) to 76 s (3 steps) on 16 vCPUs (AMD EPYC), summing to 8.0 min."]}}